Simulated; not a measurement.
{"formula": "Re4Xe3O10F14", "space_group": "P-1", "property": "orbital make-up of the electronic states", "method": {"name": "r²SCAN+rVV10, with Löwdin's projections of the states", "program": "our DFT code", "known_error": "In our tests on 61 crystals, our DFT code and VASP agreed within 0.05 eV on a centre and 1 point on a share nine times in ten, but another choice of orbitals often changes a share by 10 to 60% of itself, and typically moves a centre by 0.1 eV, or by 0.3 for an early metal's d and 0.7 for a metal's p."}, "notes": ["Our DFT code projects the states on free atoms' orbitals, made orthogonal by Löwdin's method, and our own script averages over energy, so counts and shares are approximate.", "A shell's centre is the mean energy of the middle 80% of its filled states, over all its element's atoms, and its marks are the means around their 10% and 90% points. Its count includes its share of the bonds, so a formally empty shell has one too.", "What a shell has below the lowest energy that is counted, as in the 2s bands of N, O and F, is left out, so its count can be short.", "Energies are from the valence-band top, and states are counted down to −12 eV. A shell may have gaps between its marks, so its centre is a mean and needn't be a level. Weight in a distant band can pull a mark far out, and the centre too.", "The shares of the highest filled and the lowest empty state are means over any states that are degenerate with them. Those within 0.3 eV can differ, since a flatter band nearby can outweigh that state.", "The rest of the states lies in shells that aren't named, such as most elements' outer s, or in no orbital, as between the atoms. Most metals' empty p shells aren't projected on, so their neighbours' counts and shares take in part of that weight.", "These states are calculated without spin–orbit coupling, which would split Re 5d and Xe 5p.", "The remaining notes are on the crystal's structure and ground state.", "In a crystal of molecules, the gap in r²SCAN+rVV10 was typically 35 to 45% narrower than by G₀W₀ in our tests."], "structure": {"cell": {"a": 7.673, "b": 8.111, "c": 9.865, "alpha": 90.45, "beta": 71.07, "gamma": 61.31}, "sites": [["Re", "2i", 0.0245, 0.4883, 0.2559], ["Re", "2i", 0.438, 0.8174, 0.2064], ["Xe", "1a", 0, 0, 0], ["Xe", "2i", 0.3371, 0.8383, 0.6305], ["O", "2i", 0.0929, 0.3207, 0.1151], ["O", "2i", 0.175, 0.9829, 0.2612], ["O", "2i", 0.2248, 0.3787, 0.3165], ["O", "2i", 0.2523, 0.7676, 0.8222], ["O", "2i", 0.4894, 0.7082, 0.0411], ["F", "2i", 0.1207, 0.6282, 0.1379], ["F", "2i", 0.1419, 0.2722, 0.6092], ["F", "2i", 0.1729, 0.5609, 0.612], ["F", "2i", 0.2532, 0.35, 0.812], ["F", "2i", 0.4067, 0.6371, 0.3097], ["F", "2i", 0.4353, 0.9136, 0.3999], ["F", "2i", 0.4623, 0.0179, 0.8571]], "relaxed_in": "r²SCAN+rVV10", "starting_structure": "a calculated one from the Materials Project"}, "values": {"filled_shells": {"Re 5d": {"electrons_per_atom": 3.7, "centre_eV": -5.75, "lower_mark_eV": -6.7, "upper_mark_eV": -3.8}, "Xe 5p": {"electrons_per_atom": 4.7, "centre_eV": -2.89, "lower_mark_eV": -5.8, "upper_mark_eV": -0.7}, "O 2p": {"electrons_per_atom": 4.5, "centre_eV": -3.0, "lower_mark_eV": -5.8, "upper_mark_eV": -1.0}, "F 2p": {"electrons_per_atom": 5.5, "centre_eV": -3.76, "lower_mark_eV": -6.4, "upper_mark_eV": -2.1}}, "shares_within_0.3_eV_of_the_valence_band_top_percent": {"O 2p": 62, "Xe 5p": 34, "F 2p": 2, "the rest": 1}, "shares_within_0.3_eV_of_the_conduction_band_bottom_percent": {"Xe 5p": 47, "O 2p": 35, "Re 5d": 6, "F 2p": 5, "the rest": 8}, "shares_of_the_highest_filled_state_percent": {"O 2p": 61, "Xe 5p": 35, "F 2p": 3, "the rest": 1}, "shares_of_the_lowest_empty_state_percent": {"Xe 5p": 44, "O 2p": 35, "Re 5d": 10, "F 2p": 5, "the rest": 7}}, "ground_state": {"method": "r²SCAN+rVV10", "program": "our DFT code", "energy_above_hull_meV_per_atom": 136, "magnetic_order": "none"}, "run_times": {"this_property": ["Our DFT code, r²SCAN+rVV10 single point with density of states (31 atoms, 48 k-points, 432-point k-mesh for the density of states): 91 s on 16 vCPUs (AMD EPYC)."]}}